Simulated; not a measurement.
{"formula": "BaPdO3", "space_group": "P6_3cm", "property": "refractive index and optical absorption", "method": {"name": "r²SCAN by independent particles, moved to HSE06's gap, without excitons, local fields, phonons or spin–orbit coupling", "program": "dft", "known_error": "In our tests on 54 crystals with direct gaps over 1.2 eV, it missed the refractive index measured below the gap by 3% on average, while Abbe numbers were about a quarter too high, and absorption near the edge was often only half the measured."}, "notes": ["If this gap lies between the filled and the empty d levels of Pd, excitations within that shell can absorb light far below it.", "The onsets share the error of HSE06's gap. We have no test on such crystals, and in our tests on nine compounds of Pd, Pt or Ir without moments, none an oxide, fluoride or chloride, HSE06 missed the measured gap by 0.3 eV on average, either way.", "The remaining notes are on the crystal's structure and ground state.", "In our tests on compounds of Rh, Ir, Pd, Pt or Au with oxygen or a halogen, the gap in r²SCAN was typically 30 to 50% narrower than HSE06's, which may itself be too wide."], "structure": {"cell": {"a": 9.858, "c": 5.367}, "sites": [["Ba", "6c", 0.3343, 0, 0], ["Pd", "2a", 0, 0, 0.1353], ["Pd", "4b", "1/3", "2/3", 0.3542], ["O", "6c", 0.1528, 0, 0.3833], ["O", "12d", 0.1809, 0.5138, 0.6063]], "relaxed_in": "r²SCAN", "starting_structure": "a guess, made by putting other elements into another crystal's structure, and relaxing or resizing it with learned potentials"}, "values": {"refractive_index_at_long_wavelengths": 2.31, "electronic_permittivity": 5.33, "refractive_index_at_589_nm": 2.42, "refractive_index_at_589_nm_by_polarisation": {"across c": 2.3, "along c": 2.65}, "birefringence_at_long_wavelengths": 0.31, "birefringence_at_589_nm": 0.353, "abbe_number": 15, "onset_of_direct_absorption_at_1_per_μm_eV": 3.67, "onset_above_band_gap_eV": 0.36, "onset_of_direct_absorption_at_10_per_μm_eV": 4.03, "direct_absorption_at_589_nm_per_μm": 0, "efficiency_of_an_ideal_solar_cell_0.5_μm_thick_by_direct_absorption_percent": 0.6}, "ground_state": {"method": "r²SCAN", "program": "dft", "energy_above_hull_meV_per_atom": 0, "magnetic_order": "none"}, "notes_on_the_results": {"notes": ["Every transition is moved up by 1.44 eV, which makes the least direct gap 3.50 eV, as in HSE06. The band gap in HSE06 is 3.30 eV, and without phonons nothing is absorbed between the two.", "The transition across r²SCAN's least direct gap, at M, is forbidden or nearly so: its Kane energy 2|p|²/m is under 0.01 eV. The first transition at that point whose mean Kane energy is 1 eV or more lies 1.42 eV higher.", "Some polarisation reaches 1 per μm at 3.57 eV, and at 3.78 eV all of them do, a spread of 0.21 eV. By axis, it is first reached at 3.78 eV across c and 3.57 eV along c. In between, the strongest absorption falls back to 1.8 per μm, at 3.77 eV.", "Up to 11 eV, the mean ε₂, smoothed by 0.1 eV, has peaks of 14 at 5.2 eV, 2.8 at 8.3 eV and 3.1 at 10.3 eV."]}, "run_times": {"this_property": ["HSE06 single point with band energies (30 atoms, 45 k-points, bands at 6 k-points): 92 s on 16 vCPUs (AMD EPYC).", "r²SCAN single point with independent-particle optics (30 atoms, 54 k-points, 293 bands, k·p interpolation between the k-points): 3.5 min on 4 vCPUs (AMD EPYC).", "r²SCAN single point with independent-particle optics (30 atoms, 54 k-points, 1 k-point for the optics, 104 empty bands): 73 s on 4 vCPUs (AMD EPYC).", "Together these used 43 vCPU-minutes."]}}